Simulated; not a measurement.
{"formula": "C6H4CrErNO6", "space_group": "P2_12_12_1", "property": "effective masses", "method": {"name": "r²SCAN+rVV10 without spin–orbit coupling or phonons, as the bare bands' conductivity masses, averaged over each edge's carriers at 300 K", "program": "Our DFT code and BoltzTraP2 26.3.1"}, "notes": ["A carrier's mass is the harmonic mean over directions.", "The distance to the next band is the least at one k-point, among the states within 0.1 eV of the edge.", "A density-of-states mass gives the effective density of states at 300 K, and can lie under the conductivity mass where a band isn't parabolic.", "Real 4f levels, which are left out, can lie within the gap, and then take the place of a band edge.", "Values are capped at 50 mₑ. A heavier mass is only rough, and the interpolation's noise can make it far too light.", "Coordinates of k are in the reciprocal axes of the conventional cell.", "The remaining notes are on the crystal's structure and ground state.", "Er is calculated as trivalent, with its 4f electrons held in the core, so their moment and levels are left out. Its PAW file is pslibrary's, regenerated with an added f projector that was set by agreement with VASP.", "The gap in r²SCAN+rVV10 is usually too narrow, but the 4f levels that are left out, above all Pr's and Tb's, can really lie inside a wide gap, and make the real one narrower still."], "caution": "Some of these results are doubtful; see the notes after them.", "structure": {"cell": {"a": 6.54, "b": 6.908, "c": 18.844}, "sites": [["N", "4a", 0.2334, 0.0408, 0.3941], ["H", "4a", 0.0317, 0.6991, 0.1172], ["H", "4a", 0.0148, 0.1307, 0.9145], ["H", "4a", 0.1213, 0.6859, 0.9885], ["H", "4a", 0.0865, 0.162, 0.0445], ["Er", "4a", 0.1171, 0.8577, 0.7759], ["Cr", "4a", 0.1703, 0.6208, 0.2798], ["C", "4a", 0.0135, 0.1135, 0.4916], ["C", "4a", 0.0629, 0.121, 0.4203], ["C", "4a", 0.1068, 0.0353, 0.6161], ["C", "4a", 0.1433, 0.0161, 0.5379], ["C", "4a", 0.1491, 0.0639, 0.938], ["C", "4a", 0.1895, 0.0827, 0.0101], ["O", "4a", 0.0379, 0.1974, 0.6356], ["O", "4a", 0.0429, 0.1543, 0.2636], ["O", "4a", 0.1282, 0.5579, 0.3592], ["O", "4a", 0.1466, 0.8952, 0.6561], ["O", "4a", 0.1781, 0.5439, 0.7396], ["O", "4a", 0.1838, 0.1841, 0.7759]], "relaxed_in": "r²SCAN+rVV10", "starting_structure": "a measured one from the Crystallography Open Database"}, "values": {"electron_mass_mₑ": 13, "electron_masses_by_direction_mₑ": {"along a": 7.2, "along b": 11, "along c": "over 50"}, "electron_density_of_states_mass_mₑ": 9.8, "effective_density_of_conduction_states_at_300_K_per_cm3": 7.7e+20, "conduction_bottom_at": "zone-boundary point k = (0.5, 0, 0.5)", "distance_to_the_next_conduction_band_eV": 0.0, "hole_mass_mₑ": 14, "hole_masses_by_direction_mₑ": {"along a": 14, "along b": 14, "along c": 16}, "hole_density_of_states_mass_mₑ": 11, "effective_density_of_valence_states_at_300_K_per_cm3": 9.1e+20, "valence_top_at": "near k = (0, 0.2, 0)", "distance_to_the_next_valence_band_eV": 0.0}, "ground_state": {"method": "r²SCAN+rVV10", "program": "our DFT code", "energy_above_hull_meV_per_atom": 270, "magnetic_order_without_4f_moments": "none"}, "notes_on_the_results": {"notes": ["Electrons, whose edge lies at the zone-boundary point k = (0.5, 0, 0.5): 7.20 mₑ along a, 11.1 along b and 8000 along c, with a harmonic mean of 13.1. Their density-of-states mass, with all bands and valleys, is 9.84 mₑ. Two bands meet at the edge, to within 5 meV.", "HSE06 puts the valence top at Γ, so the holes' masses may differ from these."], "on_the_method": {"known_error": "We have no test on bands as narrow as its electrons' and holes', whose masses depend strongly on the functional, and whose real carriers often hop as small polarons."}}, "run_times": {"this_property": ["Our DFT code, r²SCAN+rVV10 single point with band energies, 7 runs (76 atoms, 12 k-points): from 16 s (bands at 2 k-points) to 5.8 min (bands at 320 k-points) on 16 vCPUs (AMD EPYC), summing to 15 min.", "BoltzTraP2, band interpolation and Boltzmann transport (76 atoms, 22 bands, 174 irreducible k-points): 11 s on 4 vCPUs (AMD EPYC).", "Together these used 4.0 vCPU-hours."]}}